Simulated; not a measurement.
{"material": "amorphous Al₀.₅Ta₀.₅O₁.₂₂N₀.₅₂ on 4H-SiC", "family": "amorphous insulators on GaN and silicon carbide", "design": {"channel": "4H-SiC", "host": "Al", "guest": "Ta", "share": 0.5, "nitrogen": 0.3}, "what": "one periodic stack of amorphous Al₀.₅Ta₀.₅O₁.₂₂N₀.₅₂ and 4H-SiC(0001), with two interfaces", "formula": "Al20Ta20C120H24N24O56Si120", "method": "Quenched from the melt with the learned potential PET-MAD, and partly relaxed in r²SCAN with the channel's inner planes held. The barriers use this stack's line-up, HSE06 edges for the channel, and dielectric-dependent PBE0 edges for the vibrating glass. The channel is two mirrored halves, whose backs are capped with hydrogen and face each other across a gap.", "check_against_measurements": {"summary": "Barriers for holes were compared with 18 photoemission values from three groups, mostly of simple oxides on GaN. A change of insulator within one group's values was 0.63 eV off, against 1.03 eV for predicting no change, but among the metal oxides alone it was hardly better than predicting no change. Barriers for electrons failed the same check (1.6 eV off, no better than no change), and oxynitrides, the interface's own dipole and the other properties are unchecked.", "properties": {"barrier for holes": {"bar": "missed, with an error in a change of 0.63 eV, where 0.5 was allowed and predicting no change gives 1.03", "least_change_taken_as_resolved": "0.65 eV"}}, "failed": {"barrier for electrons": "an error in a change of 1.63 eV, against a bar of 0.50 and 1.60 for predicting no change"}}, "known_limit": "Against 12 measured cases on GaN and SiC, ten of this method's conduction edges were within about 0.8 eV, as often high as low. MgO's was about 3 eV too low, and that of an oxide of Al and Ti 1.5 eV too high. So a change in the barrier for electrons between insulators was no better than predicting none.", "caveats": ["By our own rule, a cell is partly crystallised if its cations' strongest Bragg peak is over half a perfect crystal's. Glassy ones have 0.15 to 0.4 of it, and some lie between.", "The hybrid's gaps of these glasses can miss those of real films by about 2 eV either way. Silica's is 9.9 eV against a measured 8.9 (Afanas'ev and Stesmans, 2000), and MgO's barriers on GaN are 2.3 eV for holes and 0.1 for electrons, against a measured 1.2 and 2.8 (Supardan and colleagues, 2019)."], "against_photoemission": "This very pair wasn't compared. In the check's Al₂O₃ on 4H-SiC, the insulator's conduction edge over the channel's valence edge is 0.82 eV below one group's measured value, and the barrier for holes is 0.71 eV above one group's measured value. In the check's Al₂Hf₂O₇ on 4H-SiC, the insulator's conduction edge over the channel's valence edge is 0.24 eV below one group's measured value, and the barrier for holes is 1.01 eV above one group's measured value. Nitrogen moves the valence edge, and this design may miss by another amount.", "quench_ps": 13.8, "partly_crystallised": false, "strongest_bragg_peak_of_the_cations": 0.306, "barriers_ev": {"electrons": -0.139, "holes": 1.48}, "r2scan_gap_at_one_k_point_ev": 1.617, "largest_force_left_ev_angstrom": 0.28, "structure_from_learned_potential": {"lattice_angstrom": [[9.228, 5.328, 0.0], [-9.228, 5.328, 0.0], [0.0, 0.0, 45.318]], "sites_fractional": [["Si", 0.0063, 0.5038, 0.6053], ["Si", 0.1682, 0.8377, 0.6062], ["Si", 0.9996, 0.0025, 0.6043], ["Si", 0.1642, 0.3357, 0.6036], ["Si", 0.3349, 0.6691, 0.6047], ["Si", 0.3289, 0.1658, 0.6046], ["Si", 0.4999, 0.5038, 0.6041], ["Si", 0.6651, 0.8325, 0.6051], ["Si", 0.4973, 0.0008, 0.606], ["Si", 0.6704, 0.3399, 0.605], ["Si", 0.8346, 0.6689, 0.6055], ["Si", 0.8355, 0.1714, 0.6039], ["C", 0.1706, 0.6727, 0.5912], ["C", 0.3335, 0.0026, 0.591], ["C", 0.1648, 0.168, 0.5902], ["C", 0.3336, 0.5027, 0.5904], ["C", 0.5009, 0.8358, 0.5915], ["C", 0.4989, 0.3345, 0.5918], ["C", 0.6674, 0.6679, 0.5907], ["C", 0.8316, 0.0002, 0.5913], ["C", 0.6653, 0.1686, 0.5923], ["C", 0.8376, 0.5041, 0.5912], ["C", 0.0006, 0.8357, 0.5915], ["C", 0.9998, 0.3359, 0.5895], ["Si", 0.1674, 0.6679, 0.5495], ["Si", 0.3332, 0.0002, 0.5494], ["Si", 0.1661, 0.1666, 0.5489], ["Si", 0.3332, 0.5007, 0.549], ["Si", 0.4999, 0.8336, 0.5495], ["Si", 0.4997, 0.3334, 0.5495], ["Si", 0.6668, 0.6668, 0.5492], ["Si", 0.833, 0.9997, 0.5493], ["Si", 0.6661, 0.167, 0.5497], ["Si", 0.8344, 0.5009, 0.5495], ["Si", 0.0002, 0.8334, 0.5496], ["Si", 1.0, 0.3339, 0.5488], ["C", 0.1667, 0.5, 0.5354], ["C", 0.3333, 0.8333, 0.5354], ["C", 0.1667, 1.0, 0.5354], ["C", 0.3333, 0.3333, 0.5354], ["C", 0.5, 0.6667, 0.5354], ["C", 0.5, 0.1667, 0.5354], ["C", 0.6667, 0.5, 0.5354], ["C", 0.8333, 0.8333, 0.5354], ["C", 0.6667, 1.0, 0.5354], ["C", 0.8333, 0.3333, 0.5354], ["C", 0.0, 0.6667, 0.5354], ["C", 0.0, 0.1667, 0.5354], ["Si", 0.1667, 0.5, 0.4936], ["Si", 0.3333, 0.8333, 0.4936], ["Si", 0.1667, 1.0, 0.4936], ["Si", 0.3333, 0.3333, 0.4936], ["Si", 0.5, 0.6667, 0.4936], ["Si", 0.5, 0.1667, 0.4936], ["Si", 0.6667, 0.5, 0.4936], ["Si", 0.8333, 0.8333, 0.4936], ["Si", 0.6667, 1.0, 0.4936], ["Si", 0.8333, 0.3333, 0.4936], ["Si", 0.0, 0.6667, 0.4936], ["Si", 0.0, 0.1667, 0.4936], ["C", 0.1667, 0.6667, 0.4797], ["C", 0.3333, 0.0, 0.4797], ["C", 0.1667, 0.1667, 0.4797], ["C", 0.3333, 0.5, 0.4797], ["C", 0.5, 0.8333, 0.4797], ["C", 0.5, 0.3333, 0.4797], ["C", 0.6667, 0.6667, 0.4797], ["C", 0.8333, 0.0, 0.4797], ["C", 0.6667, 0.1667, 0.4797], ["C", 0.8333, 0.5, 0.4797], ["C", 0.0, 0.8333, 0.4797], ["C", 0.0, 0.3333, 0.4797], ["Si", 0.1667, 0.6667, 0.438], ["Si", 0.3333, 0.0, 0.438], ["Si", 0.1667, 0.1667, 0.438], ["Si", 0.3333, 0.5, 0.438], ["Si", 0.5, 0.8333, 0.438], ["Si", 0.5, 0.3333, 0.438], ["Si", 0.6667, 0.6667, 0.438], ["Si", 0.8333, 0.0, 0.438], ["Si", 0.6667, 0.1667, 0.438], ["Si", 0.8333, 0.5, 0.438], ["Si", 0.0, 0.8333, 0.438], ["Si", 0.0, 0.3333, 0.438], ["C", 1.0, 0.5, 0.4243], ["C", 0.1667, 0.8333, 0.4243], ["C", 0.0, 0.0, 0.4243], ["C", 0.1667, 0.3333, 0.4243], ["C", 0.3333, 0.6667, 0.4243], ["C", 0.3333, 0.1667, 0.4243], ["C", 0.5, 0.5, 0.4243], ["C", 0.6667, 0.8333, 0.4243], ["C", 0.5, 1.0, 0.4243], ["C", 0.6667, 0.3333, 0.4243], ["C", 0.8333, 0.6667, 0.4243], ["C", 0.8333, 0.1667, 0.4243], ["Si", 1.0, 0.5, 0.3825], ["Si", 0.1667, 0.8333, 0.3825], ["Si", 0.0, 0.0, 0.3825], ["Si", 0.1667, 0.3333, 0.3825], ["Si", 0.3333, 0.6667, 0.3825], ["Si", 0.3333, 0.1667, 0.3825], ["Si", 0.5, 0.5, 0.3825], ["Si", 0.6667, 0.8333, 0.3825], ["Si", 0.5, 1.0, 0.3825], ["Si", 0.6667, 0.3333, 0.3825], ["Si", 0.8333, 0.6667, 0.3825], ["Si", 0.8333, 0.1667, 0.3825], ["C", 0.1667, 0.6667, 0.3685], ["C", 0.3333, 0.0, 0.3685], ["C", 0.1667, 0.1667, 0.3685], ["C", 0.3333, 0.5, 0.3685], ["C", 0.5, 0.8333, 0.3685], ["C", 0.5, 0.3333, 0.3685], ["C", 0.6667, 0.6667, 0.3685], ["C", 0.8333, 0.0, 0.3685], ["C", 0.6667, 0.1667, 0.3685], ["C", 0.8333, 0.5, 0.3685], ["C", 0.0, 0.8333, 0.3685], ["C", 0.0, 0.3333, 0.3685], ["H", 0.1667, 0.6667, 0.3449], ["H", 0.3333, 0.0, 0.3449], ["H", 0.1667, 0.1667, 0.3449], ["H", 0.3333, 0.5, 0.3449], ["H", 0.5, 0.8333, 0.3449], ["H", 0.5, 0.3333, 0.3449], ["H", 0.6667, 0.6667, 0.3449], ["H", 0.8333, 0.0, 0.3449], ["H", 0.6667, 0.1667, 0.3449], ["H", 0.8333, 0.5, 0.3449], ["H", 0.0, 0.8333, 0.3449], ["H", 0.0, 0.3333, 0.3449], ["Si", 0.9948, 0.4952, 0.9987], ["Si", 0.1659, 0.8351, 0.9994], ["Si", 0.006, 0.0109, 0.9977], ["Si", 0.1676, 0.3391, 0.0006], ["Si", 0.3332, 0.6709, 0.0018], ["Si", 0.3325, 0.1691, 0.9978], ["Si", 0.4993, 0.5084, 0.9967], ["Si", 0.6686, 0.836, 0.0003], ["Si", 0.4962, 0.9985, 0.0004], ["Si", 0.6691, 0.3358, 0.9991], ["Si", 0.8308, 0.6712, 0.9988], ["Si", 0.8284, 0.1647, 0.0017], ["C", 0.1623, 0.6662, 0.0132], ["C", 0.3316, 0.0022, 0.0138], ["C", 0.1694, 0.1727, 0.0135], ["C", 0.3337, 0.5035, 0.014], ["C", 0.5019, 0.8356, 0.0145], ["C", 0.5004, 0.338, 0.0109], ["C", 0.665, 0.6684, 0.0137], ["C", 0.8357, 0.0017, 0.0139], ["C", 0.6632, 0.167, 0.0142], ["C", 0.8336, 0.5043, 0.0131], ["C", 0.0001, 0.8387, 0.0121], ["C", 0.9977, 0.3323, 0.0142], ["Si", 0.1652, 0.6664, 0.0552], ["Si", 0.3329, 0.0007, 0.0553], ["Si", 0.1671, 0.1674, 0.0551], ["Si", 0.334, 0.5003, 0.0555], ["Si", 0.5007, 0.8338, 0.0559], ["Si", 0.4999, 0.3344, 0.0542], ["Si", 0.666, 0.6664, 0.0552], ["Si", 0.8343, 0.0001, 0.0555], ["Si", 0.6657, 0.1667, 0.0557], ["Si", 0.8335, 0.5011, 0.055], ["Si", 1.0, 0.8345, 0.0547], ["Si", 0.9998, 0.3332, 0.0557], ["C", 0.1667, 0.5, 0.0693], ["C", 0.3333, 0.8333, 0.0693], ["C", 0.1667, 1.0, 0.0693], ["C", 0.3333, 0.3333, 0.0693], ["C", 0.5, 0.6667, 0.0693], ["C", 0.5, 0.1667, 0.0693], ["C", 0.6667, 0.5, 0.0693], ["C", 0.8333, 0.8333, 0.0693], ["C", 0.6667, 1.0, 0.0693], ["C", 0.8333, 0.3333, 0.0693], ["C", 0.0, 0.6667, 0.0693], ["C", 0.0, 0.1667, 0.0693], ["Si", 0.1667, 0.5, 0.1111], ["Si", 0.3333, 0.8333, 0.1111], ["Si", 0.1667, 1.0, 0.1111], ["Si", 0.3333, 0.3333, 0.1111], ["Si", 0.5, 0.6667, 0.1111], ["Si", 0.5, 0.1667, 0.1111], ["Si", 0.6667, 0.5, 0.1111], ["Si", 0.8333, 0.8333, 0.1111], ["Si", 0.6667, 1.0, 0.1111], ["Si", 0.8333, 0.3333, 0.1111], ["Si", 0.0, 0.6667, 0.1111], ["Si", 0.0, 0.1667, 0.1111], ["C", 0.1667, 0.6667, 0.125], ["C", 0.3333, 0.0, 0.125], ["C", 0.1667, 0.1667, 0.125], ["C", 0.3333, 0.5, 0.125], ["C", 0.5, 0.8333, 0.125], ["C", 0.5, 0.3333, 0.125], ["C", 0.6667, 0.6667, 0.125], ["C", 0.8333, 0.0, 0.125], ["C", 0.6667, 0.1667, 0.125], ["C", 0.8333, 0.5, 0.125], ["C", 0.0, 0.8333, 0.125], ["C", 0.0, 0.3333, 0.125], ["Si", 0.1667, 0.6667, 0.1667], ["Si", 0.3333, 0.0, 0.1667], ["Si", 0.1667, 0.1667, 0.1667], ["Si", 0.3333, 0.5, 0.1667], ["Si", 0.5, 0.8333, 0.1667], ["Si", 0.5, 0.3333, 0.1667], ["Si", 0.6667, 0.6667, 0.1667], ["Si", 0.8333, 0.0, 0.1667], ["Si", 0.6667, 0.1667, 0.1667], ["Si", 0.8333, 0.5, 0.1667], ["Si", 0.0, 0.8333, 0.1667], ["Si", 0.0, 0.3333, 0.1667], ["C", 1.0, 0.5, 0.1804], ["C", 0.1667, 0.8333, 0.1804], ["C", 0.0, 0.0, 0.1804], ["C", 0.1667, 0.3333, 0.1804], ["C", 0.3333, 0.6667, 0.1804], ["C", 0.3333, 0.1667, 0.1804], ["C", 0.5, 0.5, 0.1804], ["C", 0.6667, 0.8333, 0.1804], ["C", 0.5, 1.0, 0.1804], ["C", 0.6667, 0.3333, 0.1804], ["C", 0.8333, 0.6667, 0.1804], ["C", 0.8333, 0.1667, 0.1804], ["Si", 1.0, 0.5, 0.2222], ["Si", 0.1667, 0.8333, 0.2222], ["Si", 0.0, 0.0, 0.2222], ["Si", 0.1667, 0.3333, 0.2222], ["Si", 0.3333, 0.6667, 0.2222], ["Si", 0.3333, 0.1667, 0.2222], ["Si", 0.5, 0.5, 0.2222], ["Si", 0.6667, 0.8333, 0.2222], ["Si", 0.5, 1.0, 0.2222], ["Si", 0.6667, 0.3333, 0.2222], ["Si", 0.8333, 0.6667, 0.2222], ["Si", 0.8333, 0.1667, 0.2222], ["C", 0.1667, 0.6667, 0.2362], ["C", 0.3333, 0.0, 0.2362], ["C", 0.1667, 0.1667, 0.2362], ["C", 0.3333, 0.5, 0.2362], ["C", 0.5, 0.8333, 0.2362], ["C", 0.5, 0.3333, 0.2362], ["C", 0.6667, 0.6667, 0.2362], ["C", 0.8333, 0.0, 0.2362], ["C", 0.6667, 0.1667, 0.2362], ["C", 0.8333, 0.5, 0.2362], ["C", 0.0, 0.8333, 0.2362], ["C", 0.0, 0.3333, 0.2362], ["H", 0.1667, 0.6667, 0.2598], ["H", 0.3333, 0.0, 0.2598], ["H", 0.1667, 0.1667, 0.2598], ["H", 0.3333, 0.5, 0.2598], ["H", 0.5, 0.8333, 0.2598], ["H", 0.5, 0.3333, 0.2598], ["H", 0.6667, 0.6667, 0.2598], ["H", 0.8333, 0.0, 0.2598], ["H", 0.6667, 0.1667, 0.2598], ["H", 0.8333, 0.5, 0.2598], ["H", 0.0, 0.8333, 0.2598], ["H", 0.0, 0.3333, 0.2598], ["N", 0.8252, 0.6754, 0.6436], ["O", 0.1871, 0.6626, 0.6875], ["O", 0.3827, 0.2217, 0.8784], ["O", 0.5042, 0.5933, 0.7483], ["O", 0.4609, 0.8279, 0.7423], ["O", 0.09, 0.9728, 0.7479], ["O", 0.1792, 0.5361, 0.8649], ["O", 0.8134, 0.1477, 0.9652], ["O", 0.2501, 0.3805, 0.9122], ["Ta", 0.6993, 0.1376, 0.8357], ["Al", 0.6102, 0.8578, 0.8892], ["O", 0.9987, 0.0021, 0.6415], ["Ta", 0.0471, 0.3769, 0.845], ["O", 0.1177, 0.1047, 0.9048], ["N", 0.8265, 0.0224, 0.6914], ["Al", 0.1803, 0.0008, 0.9423], ["O", 0.3132, 0.1548, 0.962], ["Al", 0.0184, 0.0823, 0.8205], ["Ta", 0.0191, 0.5344, 0.7158], ["O", 0.4788, 0.9747, 0.9649], ["N", 0.1846, 0.8607, 0.6441], ["O", 0.3811, 0.457, 0.8593], ["Al", 0.8417, 0.7743, 0.822], ["Ta", 0.3735, 0.6459, 0.7591], ["Al", 0.7791, 0.9827, 0.7794], ["O", 0.3972, 0.675, 0.7993], ["N", 0.6669, 0.6686, 0.6914], ["N", 0.0754, 0.212, 0.8547], ["O", 0.9211, 0.1612, 0.7978], ["Ta", 0.3537, 0.8429, 0.9346], ["O", 0.68, 0.4528, 0.8569], ["Al", 0.3543, 0.6053, 0.8814], ["N", 0.7897, 0.884, 0.9104], ["O", 0.5588, 0.4188, 0.7987], ["Ta", 0.6428, 0.9633, 0.7159], ["O", 0.0288, 0.1916, 0.7422], ["O", 0.1775, 0.3601, 0.9639], ["N", 0.0329, 0.369, 0.6937], ["Al", 0.5368, 0.7773, 0.8246], ["N", 0.992, 0.8863, 0.6947], ["O", 0.0884, 0.4353, 0.8042], ["N", 0.1656, 0.3412, 0.6412], ["Al", 0.6815, 0.6886, 0.7336], ["O", 0.615, 0.299, 0.747], ["O", 0.0937, 0.715, 0.7356], ["Ta", 0.4653, 0.202, 0.7164], ["N", 0.2945, 0.9933, 0.6975], ["O", 0.9068, 0.4595, 0.9084], ["N", 0.4944, 0.5367, 0.9588], ["Al", 0.1574, 0.011, 0.6663], ["O", 0.4942, 0.5094, 0.6408], ["Al", 0.7439, 0.4292, 0.8912], ["O", 0.4017, 0.0639, 0.767], ["O", 0.3296, 0.6745, 0.9658], ["Ta", 0.7089, 0.5002, 0.6717], ["O", 0.1904, 0.1558, 0.8031], ["Ta", 0.6664, 0.6633, 0.9344], ["Ta", 0.7411, 0.4677, 0.78], ["Al", 0.9482, 0.0042, 0.7247], ["O", 0.93, 0.1806, 0.9185], ["N", 0.5089, 0.3381, 0.6866], ["O", 0.2937, 0.6538, 0.9153], ["O", 0.7057, 0.5531, 0.9096], ["Ta", 0.8213, 0.3127, 0.9364], ["O", 0.9747, 0.4586, 0.9634], ["Ta", 0.3275, 0.8645, 0.6705], ["O", 0.6454, 0.9521, 0.8081], ["O", 0.0334, 0.5092, 0.64], ["N", 0.2883, 0.9593, 0.9142], ["N", 0.5237, 0.0831, 0.8523], ["Al", 0.5976, 0.1478, 0.7682], ["O", 0.3055, 0.1607, 0.6408], ["Al", 0.174, 0.513, 0.6631], ["O", 0.6592, 0.8164, 0.6415], ["Ta", 0.8249, 0.8261, 0.6691], ["O", 0.7529, 0.5893, 0.7504], ["O", 0.8109, 0.6751, 0.963], ["O", 0.5208, 0.9348, 0.9089], ["O", 0.7135, 0.0861, 0.7553], ["O", 0.5792, 0.098, 0.7087], ["Al", 0.1959, 0.3374, 0.7205], ["O", 0.3414, 0.6657, 0.6421], ["Al", 0.2541, 0.279, 0.8802], ["O", 0.9044, 0.4267, 0.7562], ["Al", 0.1209, 0.873, 0.7197], ["N", 0.3257, 0.257, 0.7384], ["O", 0.4726, 0.7689, 0.8602], ["Al", 0.3206, 0.5264, 0.9419], ["N", 0.6483, 0.6881, 0.8305], ["Ta", 0.0059, 0.3311, 0.7694], ["O", 0.684, 0.3668, 0.6406], ["O", 0.174, 0.8442, 0.9628], ["Al", 0.4963, 0.6668, 0.6689], ["Al", 0.1094, 0.2251, 0.9347], ["O", 0.8514, 0.6212, 0.8061], ["O", 0.752, 0.0157, 0.8646], ["Ta", 0.327, 0.3396, 0.6674], ["Ta", 0.9267, 0.0246, 0.8834], ["O", 0.9505, 0.9187, 0.8504], ["O", 0.8521, 0.1805, 0.6395], ["N", 0.7623, 0.8838, 0.7428], ["N", 0.157, 0.1862, 0.6879], ["N", 0.0193, 0.0357, 0.9589], ["Ta", 0.4649, 0.1093, 0.8911], ["N", 0.334, 0.4966, 0.6885], ["O", 0.5273, 0.6702, 0.9045], ["N", 0.8514, 0.3159, 0.8517], ["O", 0.5029, 0.8263, 0.6868], ["N", 0.1812, 0.4754, 0.7469], ["Ta", 0.5512, 0.4882, 0.8379], ["Ta", 0.2562, 0.1172, 0.7681], ["O", 0.6901, 0.3288, 0.9637], ["O", 0.6879, 0.8491, 0.9638], ["O", 0.4791, 0.9838, 0.642], ["O", 0.6946, 0.2529, 0.7989], ["Ta", 0.9837, 0.2028, 0.6705], ["Al", 0.8361, 0.0063, 0.9453], ["N", 0.8535, 0.5092, 0.6962], ["O", 0.895, 0.9221, 0.7981], ["N", 0.6478, 0.2444, 0.9088]]}, "structure_after_r2scan": {"lattice_angstrom": [[9.228, 5.328, 0.0], [-9.228, 5.328, 0.0], [0.0, 0.0, 45.318]], "sites_fractional": [["Si", 0.0065, 0.5015, 0.6053], ["Si", 0.1681, 0.8363, 0.606], ["Si", 0.0008, 0.0005, 0.6047], ["Si", 0.1644, 0.3327, 0.6042], ["Si", 0.3353, 0.6677, 0.604], ["Si", 0.3299, 0.1648, 0.6053], ["Si", 0.501, 0.5009, 0.6038], ["Si", 0.6662, 0.8303, 0.605], ["Si", 0.4976, 0.9984, 0.6058], ["Si", 0.6698, 0.3364, 0.6048], ["Si", 0.8346, 0.6657, 0.605], ["Si", 0.8358, 0.1687, 0.6044], ["C", 0.1702, 0.6709, 0.5911], ["C", 0.3341, 0.0016, 0.5912], ["C", 0.1656, 0.1662, 0.5908], ["C", 0.3336, 0.5002, 0.5908], ["C", 0.5021, 0.8342, 0.5914], ["C", 0.4991, 0.3323, 0.5917], ["C", 0.6677, 0.6659, 0.5906], ["C", 0.8328, 0.9985, 0.5918], ["C", 0.666, 0.1662, 0.5925], ["C", 0.8374, 0.5013, 0.5913], ["C", 0.0006, 0.8339, 0.5916], ["C", 0.0, 0.3334, 0.59], ["Si", 0.1674, 0.6678, 0.5494], ["Si", 0.3334, 0.0001, 0.5495], ["Si", 0.1661, 0.1662, 0.5492], ["Si", 0.3331, 0.4999, 0.5491], ["Si", 0.5003, 0.8335, 0.5494], ["Si", 0.4994, 0.3327, 0.5495], ["Si", 0.6669, 0.6665, 0.5491], ["Si", 0.8333, 0.9994, 0.5494], ["Si", 0.6663, 0.1665, 0.5497], ["Si", 0.8344, 0.5004, 0.5495], ["Si", 0.0003, 0.8332, 0.5495], ["Si", 1.0, 0.3334, 0.549], ["C", 0.1667, 0.5, 0.5354], ["C", 0.3333, 0.8333, 0.5354], ["C", 0.1667, 1.0, 0.5354], ["C", 0.3333, 0.3333, 0.5354], ["C", 0.5, 0.6667, 0.5354], ["C", 0.5, 0.1667, 0.5354], ["C", 0.6667, 0.5, 0.5354], ["C", 0.8333, 0.8333, 0.5354], ["C", 0.6667, 1.0, 0.5354], ["C", 0.8333, 0.3333, 0.5354], ["C", 0.0, 0.6667, 0.5354], ["C", 0.0, 0.1667, 0.5354], ["Si", 0.1667, 0.5, 0.4936], ["Si", 0.3333, 0.8333, 0.4936], ["Si", 0.1667, 1.0, 0.4936], ["Si", 0.3333, 0.3333, 0.4936], ["Si", 0.5, 0.6667, 0.4936], ["Si", 0.5, 0.1667, 0.4936], ["Si", 0.6667, 0.5, 0.4936], ["Si", 0.8333, 0.8333, 0.4936], ["Si", 0.6667, 1.0, 0.4936], ["Si", 0.8333, 0.3333, 0.4936], ["Si", 0.0, 0.6667, 0.4936], ["Si", 0.0, 0.1667, 0.4936], ["C", 0.1667, 0.6667, 0.4797], ["C", 0.3333, 0.0, 0.4797], ["C", 0.1667, 0.1667, 0.4797], ["C", 0.3333, 0.5, 0.4797], ["C", 0.5, 0.8333, 0.4797], ["C", 0.5, 0.3333, 0.4797], ["C", 0.6667, 0.6667, 0.4797], ["C", 0.8333, 0.0, 0.4797], ["C", 0.6667, 0.1667, 0.4797], ["C", 0.8333, 0.5, 0.4797], ["C", 0.0, 0.8333, 0.4797], ["C", 0.0, 0.3333, 0.4797], ["Si", 0.1667, 0.6667, 0.438], ["Si", 0.3333, 0.0, 0.438], ["Si", 0.1667, 0.1667, 0.438], ["Si", 0.3333, 0.5, 0.438], ["Si", 0.5, 0.8333, 0.438], ["Si", 0.5, 0.3333, 0.438], ["Si", 0.6667, 0.6667, 0.438], ["Si", 0.8333, 0.0, 0.438], ["Si", 0.6667, 0.1667, 0.438], ["Si", 0.8333, 0.5, 0.438], ["Si", 0.0, 0.8333, 0.438], ["Si", 0.0, 0.3333, 0.438], ["C", 1.0, 0.5, 0.4243], ["C", 0.1667, 0.8333, 0.4243], ["C", 0.0, 0.0, 0.4243], ["C", 0.1667, 0.3333, 0.4243], ["C", 0.3333, 0.6667, 0.4243], ["C", 0.3333, 0.1667, 0.4243], ["C", 0.5, 0.5, 0.4243], ["C", 0.6667, 0.8333, 0.4243], ["C", 0.5, 1.0, 0.4243], ["C", 0.6667, 0.3333, 0.4243], ["C", 0.8333, 0.6667, 0.4243], ["C", 0.8333, 0.1667, 0.4243], ["Si", 1.0, 0.5, 0.3825], ["Si", 0.1667, 0.8333, 0.3825], ["Si", 0.0, 0.0, 0.3825], ["Si", 0.1667, 0.3333, 0.3825], ["Si", 0.3333, 0.6667, 0.3825], ["Si", 0.3333, 0.1667, 0.3825], ["Si", 0.5, 0.5, 0.3825], ["Si", 0.6667, 0.8333, 0.3825], ["Si", 0.5, 1.0, 0.3825], ["Si", 0.6667, 0.3333, 0.3825], ["Si", 0.8333, 0.6667, 0.3825], ["Si", 0.8333, 0.1667, 0.3825], ["C", 0.1667, 0.6667, 0.3685], ["C", 0.3333, 0.0, 0.3685], ["C", 0.1667, 0.1667, 0.3685], ["C", 0.3333, 0.5, 0.3685], ["C", 0.5, 0.8333, 0.3685], ["C", 0.5, 0.3333, 0.3685], ["C", 0.6667, 0.6667, 0.3685], ["C", 0.8333, 0.0, 0.3685], ["C", 0.6667, 0.1667, 0.3685], ["C", 0.8333, 0.5, 0.3685], ["C", 0.0, 0.8333, 0.3685], ["C", 0.0, 0.3333, 0.3685], ["H", 0.1667, 0.6667, 0.3449], ["H", 0.3333, 0.0, 0.3449], ["H", 0.1667, 0.1667, 0.3449], ["H", 0.3333, 0.5, 0.3449], ["H", 0.5, 0.8333, 0.3449], ["H", 0.5, 0.3333, 0.3449], ["H", 0.6667, 0.6667, 0.3449], ["H", 0.8333, 0.0, 0.3449], ["H", 0.6667, 0.1667, 0.3449], ["H", 0.8333, 0.5, 0.3449], ["H", 0.0, 0.8333, 0.3449], ["H", 0.0, 0.3333, 0.3449], ["Si", 0.9946, 0.4936, 0.9999], ["Si", 0.1653, 0.8322, 0.9991], ["Si", 0.0053, 0.0058, 0.9983], ["Si", 0.1665, 0.3351, 0.0009], ["Si", 0.3311, 0.6665, 0.0017], ["Si", 0.3306, 0.1649, 0.9976], ["Si", 0.4984, 0.505, 0.9971], ["Si", 0.6675, 0.8329, 0.0002], ["Si", 0.4955, 0.9944, 0.0003], ["Si", 0.6676, 0.3333, 0.9999], ["Si", 0.8301, 0.6679, 0.9994], ["Si", 0.8292, 0.1618, 0.0017], ["C", 0.1621, 0.6643, 0.0133], ["C", 0.3316, 0.9996, 0.0134], ["C", 0.1688, 0.1695, 0.0137], ["C", 0.3325, 0.5004, 0.014], ["C", 0.5003, 0.8317, 0.0143], ["C", 0.4988, 0.3345, 0.0109], ["C", 0.6644, 0.666, 0.0138], ["C", 0.8345, 0.9989, 0.0139], ["C", 0.6631, 0.1639, 0.0138], ["C", 0.8324, 0.5015, 0.0135], ["C", 0.9996, 0.8347, 0.0124], ["C", 0.9974, 0.3296, 0.0143], ["Si", 0.1652, 0.6662, 0.0553], ["Si", 0.3329, 0.0002, 0.0551], ["Si", 0.1671, 0.1669, 0.0552], ["Si", 0.3338, 0.4999, 0.0555], ["Si", 0.5004, 0.8329, 0.0557], ["Si", 0.4994, 0.3337, 0.0543], ["Si", 0.6657, 0.666, 0.0553], ["Si", 0.834, 0.9996, 0.0555], ["Si", 0.6655, 0.1659, 0.0556], ["Si", 0.8332, 0.5007, 0.0553], ["Si", 1.0, 0.8338, 0.0548], ["Si", 0.9996, 0.3324, 0.0558], ["C", 0.1667, 0.5, 0.0693], ["C", 0.3333, 0.8333, 0.0693], ["C", 0.1667, 1.0, 0.0693], ["C", 0.3333, 0.3333, 0.0693], ["C", 0.5, 0.6667, 0.0693], ["C", 0.5, 0.1667, 0.0693], ["C", 0.6667, 0.5, 0.0693], ["C", 0.8333, 0.8333, 0.0693], ["C", 0.6667, 1.0, 0.0693], ["C", 0.8333, 0.3333, 0.0693], ["C", 0.0, 0.6667, 0.0693], ["C", 0.0, 0.1667, 0.0693], ["Si", 0.1667, 0.5, 0.1111], ["Si", 0.3333, 0.8333, 0.1111], ["Si", 0.1667, 1.0, 0.1111], ["Si", 0.3333, 0.3333, 0.1111], ["Si", 0.5, 0.6667, 0.1111], ["Si", 0.5, 0.1667, 0.1111], ["Si", 0.6667, 0.5, 0.1111], ["Si", 0.8333, 0.8333, 0.1111], ["Si", 0.6667, 1.0, 0.1111], ["Si", 0.8333, 0.3333, 0.1111], ["Si", 0.0, 0.6667, 0.1111], ["Si", 0.0, 0.1667, 0.1111], ["C", 0.1667, 0.6667, 0.125], ["C", 0.3333, 0.0, 0.125], ["C", 0.1667, 0.1667, 0.125], ["C", 0.3333, 0.5, 0.125], ["C", 0.5, 0.8333, 0.125], ["C", 0.5, 0.3333, 0.125], ["C", 0.6667, 0.6667, 0.125], ["C", 0.8333, 0.0, 0.125], ["C", 0.6667, 0.1667, 0.125], ["C", 0.8333, 0.5, 0.125], ["C", 0.0, 0.8333, 0.125], ["C", 0.0, 0.3333, 0.125], ["Si", 0.1667, 0.6667, 0.1667], ["Si", 0.3333, 0.0, 0.1667], ["Si", 0.1667, 0.1667, 0.1667], ["Si", 0.3333, 0.5, 0.1667], ["Si", 0.5, 0.8333, 0.1667], ["Si", 0.5, 0.3333, 0.1667], ["Si", 0.6667, 0.6667, 0.1667], ["Si", 0.8333, 0.0, 0.1667], ["Si", 0.6667, 0.1667, 0.1667], ["Si", 0.8333, 0.5, 0.1667], ["Si", 0.0, 0.8333, 0.1667], ["Si", 0.0, 0.3333, 0.1667], ["C", 1.0, 0.5, 0.1804], ["C", 0.1667, 0.8333, 0.1804], ["C", 0.0, 0.0, 0.1804], ["C", 0.1667, 0.3333, 0.1804], ["C", 0.3333, 0.6667, 0.1804], ["C", 0.3333, 0.1667, 0.1804], ["C", 0.5, 0.5, 0.1804], ["C", 0.6667, 0.8333, 0.1804], ["C", 0.5, 1.0, 0.1804], ["C", 0.6667, 0.3333, 0.1804], ["C", 0.8333, 0.6667, 0.1804], ["C", 0.8333, 0.1667, 0.1804], ["Si", 1.0, 0.5, 0.2222], ["Si", 0.1667, 0.8333, 0.2222], ["Si", 0.0, 0.0, 0.2222], ["Si", 0.1667, 0.3333, 0.2222], ["Si", 0.3333, 0.6667, 0.2222], ["Si", 0.3333, 0.1667, 0.2222], ["Si", 0.5, 0.5, 0.2222], ["Si", 0.6667, 0.8333, 0.2222], ["Si", 0.5, 1.0, 0.2222], ["Si", 0.6667, 0.3333, 0.2222], ["Si", 0.8333, 0.6667, 0.2222], ["Si", 0.8333, 0.1667, 0.2222], ["C", 0.1667, 0.6667, 0.2362], ["C", 0.3333, 0.0, 0.2362], ["C", 0.1667, 0.1667, 0.2362], ["C", 0.3333, 0.5, 0.2362], ["C", 0.5, 0.8333, 0.2362], ["C", 0.5, 0.3333, 0.2362], ["C", 0.6667, 0.6667, 0.2362], ["C", 0.8333, 0.0, 0.2362], ["C", 0.6667, 0.1667, 0.2362], ["C", 0.8333, 0.5, 0.2362], ["C", 0.0, 0.8333, 0.2362], ["C", 0.0, 0.3333, 0.2362], ["H", 0.1667, 0.6667, 0.2598], ["H", 0.3333, 0.0, 0.2598], ["H", 0.1667, 0.1667, 0.2598], ["H", 0.3333, 0.5, 0.2598], ["H", 0.5, 0.8333, 0.2598], ["H", 0.5, 0.3333, 0.2598], ["H", 0.6667, 0.6667, 0.2598], ["H", 0.8333, 0.0, 0.2598], ["H", 0.6667, 0.1667, 0.2598], ["H", 0.8333, 0.5, 0.2598], ["H", 0.0, 0.8333, 0.2598], ["H", 0.0, 0.3333, 0.2598], ["N", 0.8266, 0.6701, 0.6434], ["O", 0.1849, 0.6562, 0.6863], ["O", 0.3939, 0.209, 0.8775], ["O", 0.5071, 0.5532, 0.748], ["O", 0.4663, 0.7901, 0.7421], ["O", 0.1199, 0.9314, 0.7549], ["O", 0.1814, 0.5106, 0.8638], ["O", 0.8189, 0.1461, 0.9644], ["O", 0.2554, 0.3597, 0.9131], ["Ta", 0.7102, 0.1178, 0.8344], ["Al", 0.6159, 0.8397, 0.8874], ["O", 0.0021, 0.9992, 0.6425], ["Ta", 0.0526, 0.351, 0.8434], ["O", 0.1294, 0.0805, 0.9074], ["N", 0.8286, 0.0122, 0.6929], ["Al", 0.1864, 0.9926, 0.9407], ["O", 0.3095, 0.1491, 0.9617], ["Al", 0.0305, 0.0553, 0.8231], ["Ta", 0.0035, 0.5165, 0.7145], ["O", 0.4809, 0.9668, 0.9646], ["N", 0.1814, 0.8584, 0.6442], ["O", 0.3876, 0.4411, 0.8597], ["Al", 0.8513, 0.7539, 0.8235], ["Ta", 0.3752, 0.6037, 0.7583], ["Al", 0.7965, 0.9647, 0.7807], ["O", 0.4051, 0.6396, 0.7981], ["N", 0.6725, 0.6643, 0.6916], ["N", 0.0881, 0.1919, 0.856], ["O", 0.9375, 0.1419, 0.8018], ["Ta", 0.3657, 0.8321, 0.9341], ["O", 0.6925, 0.4422, 0.8576], ["Al", 0.3593, 0.5888, 0.8801], ["N", 0.7958, 0.864, 0.9111], ["O", 0.5694, 0.3993, 0.7998], ["Ta", 0.6411, 0.9356, 0.7176], ["O", 0.0275, 0.1402, 0.7458], ["O", 0.1756, 0.3509, 0.964], ["N", 0.0221, 0.3614, 0.6927], ["Al", 0.5421, 0.7547, 0.8234], ["N", 0.9975, 0.8797, 0.6974], ["O", 0.0727, 0.4161, 0.8024], ["N", 0.1647, 0.3369, 0.6423], ["Al", 0.6846, 0.6628, 0.7339], ["O", 0.6233, 0.294, 0.7476], ["O", 0.0994, 0.6926, 0.735], ["Ta", 0.4696, 0.1937, 0.7181], ["N", 0.3011, 0.9847, 0.6979], ["O", 0.9078, 0.4466, 0.9091], ["N", 0.4939, 0.5319, 0.9591], ["Al", 0.1656, 0.014, 0.6672], ["O", 0.501, 0.5069, 0.6409], ["Al", 0.7454, 0.4133, 0.8922], ["O", 0.4341, 0.0436, 0.7726], ["O", 0.3247, 0.6641, 0.9655], ["Ta", 0.6994, 0.4909, 0.6708], ["O", 0.2053, 0.113, 0.8082], ["Ta", 0.6673, 0.6498, 0.9344], ["Ta", 0.752, 0.4517, 0.7814], ["Al", 0.9329, 0.9781, 0.7238], ["O", 0.9392, 0.1555, 0.9175], ["N", 0.5054, 0.334, 0.6893], ["O", 0.3019, 0.6377, 0.9144], ["O", 0.7004, 0.5287, 0.9117], ["Ta", 0.8208, 0.3107, 0.939], ["O", 0.9733, 0.4567, 0.9645], ["Ta", 0.3228, 0.855, 0.6692], ["O", 0.653, 0.9292, 0.8071], ["O", 0.0338, 0.5066, 0.64], ["N", 0.3014, 0.9493, 0.914], ["N", 0.5373, 0.0679, 0.8516], ["Al", 0.6263, 0.1402, 0.7638], ["O", 0.3087, 0.1614, 0.6417], ["Al", 0.1747, 0.5103, 0.6628], ["O", 0.6623, 0.8112, 0.6418], ["Ta", 0.8316, 0.8175, 0.6691], ["O", 0.7677, 0.5805, 0.7527], ["O", 0.8103, 0.6683, 0.9635], ["O", 0.5314, 0.9188, 0.9087], ["O", 0.7648, 0.0939, 0.7568], ["O", 0.5787, 0.075, 0.7205], ["Al", 0.1973, 0.2684, 0.7289], ["O", 0.3433, 0.6667, 0.6414], ["Al", 0.2621, 0.2622, 0.881], ["O", 0.9126, 0.4094, 0.7533], ["Al", 0.1286, 0.856, 0.7209], ["N", 0.3319, 0.2172, 0.7432], ["O", 0.4746, 0.7521, 0.8585], ["Al", 0.3191, 0.5123, 0.9419], ["N", 0.6554, 0.6688, 0.8312], ["Ta", 0.9963, 0.2971, 0.7694], ["O", 0.6786, 0.357, 0.6406], ["O", 0.1739, 0.839, 0.9625], ["Al", 0.5031, 0.6711, 0.6665], ["Al", 0.1169, 0.2073, 0.9362], ["O", 0.862, 0.6009, 0.8084], ["O", 0.7585, 0.9919, 0.8643], ["Ta", 0.3294, 0.3468, 0.669], ["Ta", 0.934, 0.0083, 0.8854], ["O", 0.959, 0.898, 0.8518], ["O", 0.851, 0.1732, 0.6403], ["N", 0.7565, 0.8573, 0.7439], ["N", 0.1634, 0.1845, 0.6903], ["N", 0.0177, 0.0263, 0.9601], ["Ta", 0.4744, 0.0959, 0.8903], ["N", 0.3462, 0.5108, 0.6867], ["O", 0.5357, 0.6556, 0.9025], ["N", 0.8601, 0.289, 0.8529], ["O", 0.5113, 0.8284, 0.686], ["N", 0.1863, 0.4176, 0.7492], ["Ta", 0.5583, 0.4697, 0.8388], ["Ta", 0.2773, 0.0755, 0.7743], ["O", 0.6877, 0.3289, 0.9641], ["O", 0.6868, 0.8442, 0.9636], ["O", 0.4784, 0.979, 0.6419], ["O", 0.7195, 0.2426, 0.7968], ["Ta", 0.9841, 0.1981, 0.6711], ["Al", 0.8389, 0.9962, 0.9454], ["N", 0.8406, 0.502, 0.6961], ["O", 0.9049, 0.8996, 0.799], ["N", 0.649, 0.2292, 0.9098]]}, "definitions": "The barrier for holes is the channel's valence edge less the insulator's, and that for electrons is the insulator's conduction edge less the channel's. By our own rule, the glass's valence edge passes over one filled level for every 20 anions, which in oxides usually puts it 0.2 to 0.7 eV under the highest, and with nitrogen can put it further. Its conduction edge passes over up to as many empty levels that are spread over fewer than ten atoms.", "run_times": ["r²SCAN and HSE06 on the channel's crystal (8 atoms): 8 s on 16 vCPUs (Intel Xeon).", "melt, quench and vibrations of the glass with PET-MAD, 6 runs (115 atoms): 1,092 to 2,468 s each on 4 vCPUs (AMD EPYC, Intel Xeon).", "r²SCAN relaxation of the glass in the DFT code, 6 runs (115 atoms): 115 to 683 s each on 16 vCPUs (AMD EPYC).", "levels of the glass in the DFT code, once with HSE06 and twice with dielectric-dependent PBE0, 6 runs (115 atoms): 207 to 1,092 s each on 16 vCPUs (AMD EPYC).", "melt and quench of the insulator on the channel with PET-MAD, 10 runs (288 atoms): 711 to 1,909 s each on 16 vCPUs (AMD EPYC, Intel Xeon).", "r²SCAN relaxation of the stack in the DFT code, 10 runs (384 atoms): 188 to 749 s each on 16 vCPUs (AMD EPYC, Intel Xeon)."]}